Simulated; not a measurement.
{"formula": "CsGaHP3O10", "space_group": "C2", "property": "band gap", "method": {"name": "HSE06, without phonons or spin–orbit coupling, but for the values that name the coupling", "program": "dft"}, "notes": ["Coordinates of k are in the reciprocal axes of the conventional cell."], "values": {"band_gap_eV": 6.88, "gap_type": "indirect", "valence_top_at": "zone-boundary point k = (0, 1, 0)", "conduction_bottom_at": "Γ", "least_direct_gap_eV": 6.95, "least_direct_gap_at": "Γ", "band_gap_with_spin_orbit_eV": 6.88}, "structure": {"cell": {"a": 9.066, "b": 8.756, "c": 6.23, "beta": 111.88}, "sites": [["Cs", "2a", 0, 0, 0], ["Ga", "2b", 0, 0.6645, 0.5], ["H", "2b", 0, 0.2541, 0.5], ["P", "2a", 0, 0.5678, 0], ["P", "4c", 0.1819, 0.3831, 0.3946], ["O", "4c", 0.0517, 0.6603, 0.8383], ["O", "4c", 0.0596, 0.2568, 0.3579], ["O", "4c", 0.1431, 0.4581, 0.1384], ["O", "4c", 0.1494, 0.8297, 0.534], ["O", "4c", 0.1658, 0.5103, 0.5495]], "relaxed_in": "r²SCAN", "starting_structure": "a measured one from the Crystallography Open Database"}, "ground_state": {"method": "r²SCAN", "program": "dft", "energy_above_hull_meV_per_atom": 0, "band_gap_eV": 5.7, "magnetic_order": "none"}, "notes_on_the_results": {"notes": ["Spin–orbit coupling doesn't change the gap in r²SCAN on this structure, and so is taken not to change HSE06's."], "on_the_method": {"known_error": "In our tests on 19 crystals other than halides to which it gave over 6 eV, HSE06 missed the measured gap, mostly an edge of absorption, by 0.65 eV on average, and was usually too narrow."}}, "run_times": {"this_property": ["HSE06 single point with band energies (16 atoms, 3×3×3 k-mesh, bands at 5 k-points): 23 s on 16 vCPUs (AMD EPYC).", "r²SCAN+SOC single point with band energies (16 atoms, 45 k-points, with a search for the band edges over many further k-points): 40 s on 16 vCPUs (AMD EPYC).", "Together these used 17 vCPU-minutes.", "Of these, the runs added for a study of the band edges with spin–orbit coupling (methods run: r²SCAN+SOC) used 11 vCPU-minutes.", "A calculation may also rest on runs that weren't added for it."]}}